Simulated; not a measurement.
{"formula": "MnCoGa2", "space_group": "P4/mmm", "property": "magnetic moments under pressure", "method": {"name": "r²SCAN, from cells of slightly less and more volume with the shape and atoms relaxed, at 0 K", "program": "dft", "known_error": "In our tests of r²SCAN on three strongly magnetic metals, the net moment's fall with pressure was within 12% of the measured one in two of them, but three times too small in YFe₂, and in 29 crystals whose d ln m/d ln V was 1 or more, another meta-GGA found no magnetic order in half, and typically differed by a factor of two in the rest."}, "notes": ["The remaining notes are on the crystal's structure and ground state.", "r²SCAN puts the magnetic metals Cr, Fe and Co too low in energy beside many of their compounds, so one that has been made can seem unstable, most of all where that element is among its competing phases.", "r²SCAN can give a metal moments that are too large, or that the real one lacks, and can choose the wrong order."], "values": {"log_moment_slope_with_log_volume": 1.84, "hydrostatic_bulk_modulus_GPa": 116}, "structure": {"cell": {"a": 2.808, "c": 6.494}, "sites": [["Mn", "1a", 0, 0, 0], ["Co", "1b", 0, 0, 0.5], ["Ga", "2h", 0.5, 0.5, 0.2746]], "relaxed_in": "r²SCAN", "starting_structure": "a calculated one from the Alexandria database"}, "ground_state": {"method": "r²SCAN", "program": "dft", "energy_above_hull_meV_per_atom": 49, "magnetic_order": "ferrimagnetic"}, "notes_on_the_results": {"notes": ["With 2% less and more volume (steps of 0.02 in ln V), and the shape and atoms relaxed, in the same magnetic order, the pressure changes by +2.44 and −2.21 GPa, which is a bulk modulus of 116 GPa. Each 1% of volume changes a by 0.34% and c by 0.32%.", "The integral of the spin density's size, which is 1.12 μB per atom, changes by −3.79% when squeezed and by +3.56% when stretched, so d ln m/d ln V is 1.84. The net moment changes by −0.015 and +0.016 μB per formula unit."]}, "run_times": {"this_property": ["r²SCAN relaxation in a fixed cell, 5 runs (4 atoms, 4,046 k-points, spin-polarised): from 9 s (1 step) to 22 s (3 steps) on 16 vCPUs (AMD EPYC), summing to 75 s."]}}